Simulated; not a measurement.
{"formula": "Ca4Nb2O9", "space_group": "P2_1/c", "property": "point defect", "of": {"defect": "Ca vacancy", "site": ["Ca", "4e", 0.4111, 0.0519, 0.1636]}, "method": {"name": "r²SCAN supercell at one k-point, searched from several starting structures in PBEsol, corrected for its size, and set against HSE06's band edges", "program": "VASP 6.6.1, with our DFT code for the band edges and the permittivity, and pydefect 0.10.1 for the correction", "known_error": "This sort of defect wasn't checked systematically, but donors' levels deeper than 0.1 eV were 0.4 eV from measured ones on average, and anion vacancies' 0.6 eV, and localised holes were up to 0.8 eV too deep; formation energies were 0.5 eV off for Schottky and Frenkel pairs, nearly all in halides, and a like calculation of neutral oxygen vacancies was 0.8 eV off."}, "notes": ["At a charge of 0 or above, the vacancy's holes can bond the anions around it in many ways. So further starting structures brought those anions together, or moved one towards the empty site. The most promising new structures, if any, were also relaxed in r²SCAN, and count where it finds them clearly lower. A still lower one isn't ruled out.", "The remaining notes are on the crystal's structure and ground state.", "A crystal with this formula and space group has been made, but this one began from another, predicted structure, and needn't have the same arrangement of atoms.", "In a wide-gap oxide of Ti, V, Nb, Ta, Mo or W, the gap in r²SCAN is typically 0 to 15% below the measured edge of absorption, by our tests."], "caution": "Some of these results are doubtful; see the notes after them.", "values": {"host_band_gap_eV": 4.6, "stable_charges": [4, 3, 2, -1, -2], "transition_levels": [{"charges": "+4/+3", "above_valence_band_eV": 0.48, "below_conduction_band_eV": 4.12}, {"charges": "+3/+2", "above_valence_band_eV": 0.79, "below_conduction_band_eV": 3.82}, {"charges": "+2/-1", "above_valence_band_eV": 1.39, "below_conduction_band_eV": 3.22}, {"charges": "-1/-2", "above_valence_band_eV": 1.47, "below_conduction_band_eV": 3.13, "kind": "hole localised at the defect"}], "formation_energy_with_fermi_level_at_valence_band_top_eV": {"+4": -1.22, "+3": -0.74, "+2": 0.04, "+1": 1.81, "0": 3.06, "-1": 4.2, "-2": 5.67}, "formation_energy_with_fermi_level_in_mid_gap_eV": 1.07, "growth_for_these_energies": {"favours_the_defect": "most", "chemical_potentials_from_elements_at_0_K_eV": {"Ca": -5.51}, "in_equilibrium_with": ["O₂ gas at 1000 K and 1 bar", "solid Ca₂Nb₂O₇ from the Materials Project"]}, "opposite_growth": {"chemical_potentials_from_elements_at_0_K_eV": {"Ca": -2.13}, "in_equilibrium_with": ["solid CaO from the Materials Project", "solid CaNb₂O₄ from the Materials Project"], "adds_to_formation_energy_eV": 3.38}, "unpaired_electrons": {"+4": 0, "+3": 1, "+2": 0, "-1": 1, "-2": 0}}, "structure": {"cell": {"a": 7.925, "b": 5.793, "c": 18.387, "beta": 114.97}, "sites": [["Ca", "4e", 0.0777, 0.0687, 0.8338], ["Ca", "4e", 0.1596, 0.005, 0.6656], ["Ca", "4e", 0.2581, 0.5549, 0.0106], ["Ca", "4e", 0.4111, 0.0519, 0.1636], ["Nb", "2a", 0, 0, 0], ["Nb", "2b", 0.5, 0, 0], ["Nb", "4e", 0.3196, 0.517, 0.8308], ["O", "4e", 0.1066, 0.2122, 0.5549], ["O", "4e", 0.1531, 0.0483, 0.3804], ["O", "4e", 0.1466, 0.6665, 0.6001], ["O", "4e", 0.1834, 0.1751, 0.2421], ["O", "4e", 0.207, 0.7058, 0.2793], ["O", "4e", 0.2226, 0.5375, 0.4683], ["O", "4e", 0.4602, 0.1962, 0.9048], ["O", "4e", 0.4679, 0.0444, 0.6969], ["O", "4e", 0.4904, 0.7167, 0.9363]], "relaxed_in": "r²SCAN", "starting_structure": "a calculated one from the Materials Project"}, "ground_state": {"method": "r²SCAN", "program": "our DFT code", "energy_above_hull_meV_per_atom": 15, "magnetic_order": "none"}, "notes_on_the_results": {"notes": ["By its imaginary polar vibration the perfect crystal would distort at 0 K, and these numbers are for the undistorted form.", "Charges from +4 to −2 were calculated, in a supercell of 120 atoms whose images lie 9.8 Å apart. There, at one mean-value k-point, away from Γ, VASP relaxed 50 defect structures with PBEsol, and then, with r²SCAN, the best at each charge that the defect held. A relaxation stops, often at its first step in the second functional, once it is predicted to gain under 4 meV more in the first or 8 meV in the second, and that gain is counted. One that runs out of steps may have up to 50 meV left. The size correction (after Kumagai and Oba) uses a static permittivity taken as 28 to over 200 by axis. In our DFT code's perturbation theory with r²SCAN a polar vibration is imaginary, at 110i cm⁻¹, so the crystal has no static permittivity of its own, and that vibration is taken as real and very soft. Of three sites it is on the one that is lowest at a charge of −2, by 0.36 and 0.53 eV in PBEsol. Its other charges were started only there, and on another site its levels may differ. Of the four sites that Ca has, only three were calculated.", "Aligned by the mean electrostatic potential, HSE06's valence-band top lies 0.73 eV below r²SCAN's, and its conduction-band bottom 0.35 eV above r²SCAN's, whose gap is 3.52 eV with the supercell's settings. Unless it is said below, a deep level stays put while those edges move, so its depth changes by that edge's shift.", "The level (+2/−1) takes more than one electron at once (negative U), and there the charge +1 lies 0.38 eV higher and 0 lies 0.24 eV higher. At the level (−1/−2) the hole is localised on a pair of O that were 2.66 Å apart. Its energy is taken from the orbital that it empties, in the distorted cell with that orbital filled, since r²SCAN would spread it out, and moves with the valence-band top from r²SCAN to HSE06.", "At a charge of −2, its 6 nearest O (at first 2.30 to 2.76 Å away) move by 0.1 to 0.5 Å outwards. At a charge of +2, its 6 nearest O (at first 2.30 to 2.76 Å away) move by 0.2 to 0.7 Å outwards, and 4 atoms have between them formed 2 O–O bonds of 1.51 Å. At a charge of +3, with one unpaired electron and 86% of the atoms' spin on three O, one O atom nearby moves 2.8 Å, into the empty site, and then has 2 O at 1.34 to 1.38 Å. At a charge of +4, one O atom nearby moves 2.8 Å, into the empty site, and then has 2 O at 1.47 Å, and 5 atoms have between them formed 3 O–O bonds of 1.46 to 1.50 Å. At a charge of −1 the defect has the localised hole. It is shared by two O, which close from 2.66 to 2.30 Å and hold 50% and 38% of its orbital.", "At a charge of 0 it or the atoms near it can rearrange, but the best such structure that was found misses being stable by 0.24 eV where it comes nearest: its 6 nearest O (at first 2.30 to 2.76 Å away) move by 0.2 to 0.7 Å outwards, and two O have formed a bond of 1.51 Å.", "At a charge of +2 the defect can capture an electron from the conduction-band bottom, which frees 2.84 eV. Its luminescence isn't settled, since with the atoms held the charge of +1 didn't stay on the defect, so these numbers are only for information. The atoms then move, by 4.1 amu^½ Å in mass-weighted distance, and give 2.81 eV to phonons, so the emission peaks at 0.02 eV. Of that relaxation, 0.18 eV is the correction for the cell's size, mostly for the ions' polarisation beyond it. The motion and its forces are only those within the cell. By the forces that set off that motion, the phonons' mean energy is 12 meV, and so the Huang–Rhys factor is 229. That makes the band 0.44 eV wide at half its height in the cold, and 0.91 eV at 300 K. The two states' parabolas cross 0.00 eV up, which is the classical barrier to capture without light. Any error in HSE06's gap passes into these energies. This capture is at the level (+2/+1), 1.77 eV above the valence-band top and 2.84 eV below the conduction-band bottom. That isn't among the levels above, since the state at a charge of +1 misses being stable by 0.38 eV where it comes nearest. In that state, with one unpaired electron and 89% of the atoms' spin on two O, its 6 nearest O (at first 2.30 to 2.76 Å away) move by 0.2 to 0.6 Å outwards, and two O have formed a bond of 1.51 Å.", "Whether the perfect crystal traps a hole as deeply isn't known.", "O₂ is taken as no richer than at 1000 K and 1 bar, and all else is at 0 K. With the Fermi level less than 0.31 eV above the valence-band top, or less than 1.77 eV below the conduction-band bottom, its energy is below zero, so it would form until it had pushed the Fermi level back.", "The level (+4/+3) lies inside r²SCAN's own valence band, and would leave the gap if it moved with that edge to HSE06's. Only the nearest neighbours are listed, so longer bonds may be left out. In such a compound of Nb, HSE06's gap may be too wide as well as too narrow, and the levels' depths err with it. The edges' error also passes into the formation energies of charged states, and of those with a shallow or localised carrier.", "The remaining notes are on the crystal's structure and ground state.", "The crystal lies 15 meV per atom above another structure of this formula, one from the Materials Project in space group P2_1/c too but with its atoms arranged differently."]}, "run_times": {"this_property": ["Our DFT code, r²SCAN single point (60 atoms, 12 k-points): 8 s on 16 vCPUs (AMD EPYC).", "Our DFT code, HSE06 single point with band energies (60 atoms, 8 k-points, bands at 2 k-points): 4.0 min on 32 vCPUs (Intel Xeon).", "Our DFT code, r²SCAN single point with band energies (60 atoms, 30 k-points, bands at 4 k-points): 12 s on 16 vCPUs (AMD EPYC).", "Our DFT code, r²SCAN DFPT Γ-point phonons, permittivity and Born charges with their ground state (60 atoms, 12 k-points, further k-points of its own for the field's response): 3.3 min on 16 vCPUs (AMD EPYC).", "pydefect, finite-size charge corrections, 54 runs: 2 to 11 s each on 4 vCPUs, summing to 3.5 min.", "Its runs, timed or not, include those on the perfect crystal, and any on an element, but not those behind its hull of competing phases."]}}